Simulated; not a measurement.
{"title": "Sb dissolved in HfC", "series": ["Guests in HfC, between the sites", "Guests in HfC, on the C site", "Guests in HfC, on the Hf site", "Sb in conducting carbides, between the sites", "Sb in conducting carbides, on a metal's site", "Sb in conducting carbides, on a non-metal's site"], "method": "Plane-wave PAW DFT in our DFT code, in a neutral periodic cell of the ideal crystal, of fixed size, at 0 K, with no zero-point energy or spin–orbit coupling. The learned potentials PET-MAD-S 1.6 and PET-OMat-S 1.0 proposed starting structures, and give none of the values. r²SCAN relaxed them with quicker settings: a 2×2×2 k-mesh, a smearing of 0.2 eV, coarser grids, larger cores for a host's late metals, and plane waves that fade out around 390 eV. r²SCAN's energies are single points at those structures, on a 5×5×5 mesh (interpolated from a coarser one) with that cutoff at 390 eV and a search for lower electronic and magnetic states, and are extrapolated from a smearing of 0.1 eV to none. PBEsol, RPBE and optB86b-vdW gave single points on the coarse mesh, with spin only where r²SCAN has moments and with those structures stretched to each one's own lattice, and take r²SCAN's correction for the mesh.", "definitions": "A solution energy is that of putting one guest atom in the crystal, and is positive where that costs energy. The guest comes from rhombohedral Sb. A removed host atom goes to a reservoir at either of two limits. Each is where the host meets that pure element (hexagonal close-packed Hf; diamond) or, if that comes first, where the other element's vacancies cost nothing. Each method has its own limits, which are named as in r²SCAN. These are outer bounds, which ignore antisites, the host's other compounds and any that the guest would form. A relaxation volume is by how much the defect would swell a free crystal, from the cell's pressure. The strain energy is roughly what that swelling would take off the solution energy, and hasn't been taken off. A route's highest saddle includes the making of any vacancy, and so is its activation energy in equilibrium, along its easiest direction. Routes and sites that aren't listed aren't compared, and may be lower.", "known_errors": "These solution energies haven't been checked against measurements. Interstitials' barriers in compounds haven't been checked against measurements. In compounds, activation energies were on average 51% off the measured ones, and 9 of 10 were too high. That misses our mark for the values. In tests, a final mesh 1.6 times as dense moved 9 solution energies by 0.03 eV on average (0.9% of their size, and 0.06 eV at most). Cells of twice the size moved 15 solution energies by 0.05 eV on average (1.4% of their size, and 0.19 eV at most). VASP in our DFT code's place moved 9 solution energies by 0.01 eV on average (0.3% of their size, and 0.03 eV at most).", "doubts": ["Some of these results are doubtful; see the notes after them."], "host": {"name": "HfC", "structure": "rock salt", "space_group": "Fm-3m (225)", "r²SCAN lattice constants, Å": [4.641, 4.641, 4.641], "r²SCAN bulk modulus, GPa": 245, "supercell": "128 sites, at least 13.13 Å from their images", "formation energy, eV per atom": {"r²SCAN": -1.14, "PBEsol": -1.0, "RPBE": -0.97, "optB86b-vdW": -1.05}, "r²SCAN mean Bader charges, e": {"Hf": 2.07, "C": -2.07}, "r²SCAN chemical potentials, in eV from the pure elements'": {"Hf-rich (where C vacancies cost nothing)": {"Hf": -0.84, "C": -1.44}, "C-rich": {"Hf": -2.28, "C": 0.0}}}, "sites": {"on the Hf site": {"solution energy, eV": {"against pure Hf": {"r²SCAN": 6.91, "PBEsol": 6.7, "RPBE": 6.64, "optB86b-vdW": 6.85}, "Hf-rich (where C vacancies cost nothing)": {"r²SCAN": 6.07, "PBEsol": 5.91, "RPBE": 5.81, "optB86b-vdW": 6.17}, "C-rich": {"r²SCAN": 4.63, "PBEsol": 4.69, "RPBE": 4.69, "optB86b-vdW": 4.75}}, "agreement": "r²SCAN, PBEsol, RPBE and optB86b-vdW put its value against pure Hf from 6.64 to 6.91 eV, a spread of 4% of r²SCAN's value.", "in r²SCAN": {"guest's nearest atoms' distances, Å": {"C": [2.32, 2.32, 2.32, 2.32, 2.32, 2.32]}, "guest's Bader charge, e": 1.77, "guest's Bader volume, Å³": 13.1, "guest's moment, μB": 0.0, "relaxation volume, Å³": 1.4, "those distances in the perfect crystal, Å": {"C": [2.32, 2.32, 2.32, 2.32, 2.32, 2.32]}, "guest's distance from the site, Å": 0.0, "largest move of a host atom, Å": 0.02, "strain energy of the fixed cell, eV": 0.0, "atoms around the guest (x y z from it, Å)": "C -2.32 0.00 0.00; C 0.00 -2.32 0.00; C 0.00 0.00 2.32; C 0.00 0.00 -2.32; C 0.00 2.32 0.00; C 2.32 0.00 0.00; Hf -2.33 -2.33 0.00; Hf -2.33 0.00 -2.33; Hf -2.33 0.00 2.33; Hf 0.00 -2.33 -2.33; Hf 0.00 -2.33 2.33; Hf -2.33 2.33 0.00; Hf 2.33 -2.33 0.00; Hf 0.00 2.33 -2.33; Hf 0.00 2.33 2.33; Hf 2.33 2.33 0.00; Hf 2.33 0.00 -2.33; Hf 2.33 0.00 2.33"}}, "on the C site": {"solution energy, eV": {"against pure C": {"r²SCAN": 6.28, "PBEsol": 5.96, "RPBE": 6.03, "optB86b-vdW": 6.09}, "Hf-rich (where C vacancies cost nothing)": {"r²SCAN": 4.83, "PBEsol": 4.74, "RPBE": 4.91, "optB86b-vdW": 4.68}, "C-rich": {"r²SCAN": 6.28, "PBEsol": 5.96, "RPBE": 6.03, "optB86b-vdW": 6.09}}, "agreement": "r²SCAN, PBEsol, RPBE and optB86b-vdW put its value against pure C from 5.96 to 6.28 eV, a spread of 5% of r²SCAN's value.", "in r²SCAN": {"guest's nearest atoms' distances, Å": {"Hf": [2.57, 2.57, 2.57, 2.57, 2.57, 2.57], "C": [3.32, 3.32, 3.32, 3.32, 3.32, 3.32, 3.32, 3.32, 3.32, 3.32, 3.32, 3.32]}, "guest's Bader charge, e": -1.05, "guest's Bader volume, Å³": 21.6, "guest's moment, μB": 0.0, "relaxation volume, Å³": 21.5, "those distances in the perfect crystal, Å": {"Hf": [2.32, 2.32, 2.32, 2.32, 2.32, 2.32]}, "guest's distance from the site, Å": 0.0, "largest move of a host atom, Å": 0.25, "strain energy of the fixed cell, eV": 0.22, "atoms around the guest (x y z from it, Å)": "Hf -2.57 0.00 0.00; Hf 0.00 -2.57 0.00; Hf 2.57 0.00 0.00; Hf 0.00 0.00 -2.57; Hf 0.00 0.00 2.57; Hf 0.00 2.57 0.00; C -2.35 -2.35 0.00; C -2.35 0.00 -2.35; C 0.00 -2.35 -2.35; C 0.00 -2.35 2.35; C 2.35 0.00 -2.35; C -2.35 0.00 2.35; C 2.35 -2.35 0.00; C -2.35 2.35 0.00; C 2.35 0.00 2.35; C 0.00 2.35 2.35; C 0.00 2.35 -2.35; C 2.35 2.35 0.00"}}, "added, as an interstitial": {"solution energy, eV": {"r²SCAN": 9.71, "PBEsol": 9.68, "RPBE": 9.36, "optB86b-vdW": 9.64}, "agreement": "r²SCAN, PBEsol, RPBE and optB86b-vdW put it from 9.36 to 9.71 eV, a spread of 4% of r²SCAN's value.", "in r²SCAN": {"form": "The guest is on a site of C, 0.09 Å from its centre. Empty or shared site: C (3.2 Å from the guest). An atom of C (2.7 Å from the guest) lies off the sites, 1.25 Å from an atom of C. An atom of C (3.6 Å from the guest) lies off the sites, 1.25 Å from an atom of C.", "guest's nearest atoms' distances, Å": {"Hf": [2.57, 2.58, 2.59, 2.59, 2.61, 2.61], "C": [2.71, 3.28, 3.28, 3.29, 3.29]}, "guest's Bader charge, e": -0.96, "guest's Bader volume, Å³": 21.3, "guest's moment, μB": 0.0, "relaxation volume, Å³": 33.0, "atoms around the guest (x y z from it, Å)": "Hf 2.57 0.09 0.06; Hf -2.57 0.08 0.06; Hf 0.00 0.18 -2.58; Hf 0.00 -2.56 0.41; Hf 0.00 0.08 2.60; Hf 0.00 2.61 0.03; C -0.01 -2.20 -1.59; C 2.36 -2.27 0.09; C -2.36 -2.27 0.09; C 2.34 0.08 -2.31; C -2.34 0.07 -2.31; C 0.00 2.42 -2.32; C -2.35 0.08 2.40; C 2.35 0.08 2.40; C -2.34 2.41 0.04; C 2.34 2.41 0.04; C 0.00 2.41 2.37; C 0.00 -2.26 2.54", "strain energy of the fixed cell, eV": 0.52}}}, "compared": {"Hf-rich (where C vacancies cost nothing)": {"lowest of these sites": {"r²SCAN": "C site", "PBEsol": "C site", "RPBE": "C site", "optB86b-vdW": "C site"}, "each route's highest saddle over the guest on its lowest site, or in a pair with a vacancy where that lies lower, eV": {"as an interstitial": {"r²SCAN": 9.68, "PBEsol": 9.59, "RPBE": 9.09, "optB86b-vdW": 9.67}, "by Hf vacancies": {"r²SCAN": 13.12, "PBEsol": 12.79, "RPBE": 11.6, "optB86b-vdW": 13.19}, "by C vacancies": {"r²SCAN": 4.03, "PBEsol": 3.84, "RPBE": 3.61, "optB86b-vdW": 3.9}}, "such a pair's depth under the lowest site, with its vacancy paid for and with no clusters, eV": {"on C sites": {"r²SCAN": 0.2, "PBEsol": 0.19, "RPBE": 0.18, "optB86b-vdW": 0.19}}, "lowest of these routes": {"r²SCAN": "by C vacancies", "PBEsol": "by C vacancies", "RPBE": "by C vacancies", "optB86b-vdW": "by C vacancies"}}, "C-rich": {"lowest of these sites": {"r²SCAN": "Hf site", "PBEsol": "Hf site", "RPBE": "Hf site", "optB86b-vdW": "Hf site"}, "each route's highest saddle over the guest on its lowest site, eV": {"as an interstitial": {"r²SCAN": 9.68, "PBEsol": 9.45, "RPBE": 9.12, "optB86b-vdW": 9.41}, "by Hf vacancies": {"r²SCAN": 10.23, "PBEsol": 10.22, "RPBE": 9.39, "optB86b-vdW": 10.09}, "by C vacancies": {"r²SCAN": 6.92, "PBEsol": 6.13, "RPBE": 5.88, "optB86b-vdW": 6.48}}, "lowest of these routes": {"r²SCAN": "by C vacancies", "PBEsol": "by C vacancies", "RPBE": "by C vacancies", "optB86b-vdW": "by C vacancies"}}}, "notes_on_the_results": {"doubts": ["The route by Hf vacancies has doubts, which its own record lists."]}, "run_times": ["r²SCAN relaxation of the perfect supercell, in our DFT code (128 atoms): 133 s on 16 vCPUs (AMD EPYC).", "r²SCAN single points at the full cutoff, on the fine mesh with a search for lower electronic states, and on the coarse mesh, in our DFT code (128 atoms): 695 s on 32 vCPUs (AMD EPYC).", "single points in PBEsol, RPBE, optB86b-vdW, in our DFT code (128 atoms): 339 s on 8 vCPUs (AMD EPYC).", "relaxations of a reference crystal or molecule in each functional, in our DFT code, 8 runs (2 to 8 atoms): 4 to 56 s each on 8 vCPUs (AMD EPYC).", "a search for single sites' forms with the learned potential PET-OMat-S 1.0, which only proposes structures, 2 runs (128 atoms): 68 to 76 s each on 4 vCPUs (AMD EPYC).", "r²SCAN relaxations of one site, in our DFT code, 2 runs (128 atoms): 174 to 210 s each on 8 vCPUs (AMD EPYC 9755).", "r²SCAN single points at the full cutoff, on the fine mesh with a search for lower electronic states, and on the coarse mesh, in our DFT code, 5 runs (128 to 129 atoms): 37 to 48 s each on one H100.", "single points in PBEsol, RPBE, optB86b-vdW, in our DFT code, 3 runs (128 to 129 atoms): 11 to 20 s each on one H100.", "a search for forms and paths with the learned potential PET-OMat-S 1.0, which only proposes structures, 2 runs (129 atoms): 1,434 to 1,837 s each on 8 vCPUs (Intel Xeon).", "a stretch of the search for the lowest path, which is many r²SCAN relaxations and elastic bands, in our DFT code, 2 runs (129 atoms): 371 to 400 s each on one H100.", "a search for forms and paths with the learned potential PET-MAD-S 1.6, which only proposes structures (129 atoms): 4,080 s on 8 vCPUs (AMD EPYC)."]}